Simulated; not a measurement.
{"formula": "SiCl2", "space_group": "C2/c", "property": "refractive index and optical absorption", "method": {"name": "r²SCAN+rVV10 by independent particles, moved to HSE06's gap, without excitons, local fields, phonons or spin–orbit coupling", "program": "dft", "known_error": "In our tests on three crystals of molecules or rare-gas atoms the refractive index was 6 to 9% too high, partly because their relaxed cells are denser than the measured ones."}, "notes": ["The onsets rest on HSE06's gap, which is too narrow in such crystals, and leave out excitons, which lower a real edge and so take back much of that error, or reverse it. In our two tests, that gap lay 0.3 and 0.4 eV above the measured edge of absorption.", "The remaining notes are on the crystal's structure and ground state.", "A real form can lie above another if it is made at high pressure or temperature. DFT can also misrank two forms, as r²SCAN puts rutile above anatase, and hcp Co above bcc.", "In a crystal of molecules, the gap in r²SCAN+rVV10 was typically 35 to 45% narrower than by G₀W₀ in our tests."], "values": {"refractive_index_at_long_wavelengths": 1.78, "electronic_permittivity": 3.15, "refractive_index_at_589_nm": 1.81, "refractive_index_at_589_nm_by_polarisation": {"nearly perpendicular to the bc plane": 1.81, "along b": 1.81, "at 5° from c": 1.83}, "birefringence_at_long_wavelengths": 0.029, "birefringence_at_589_nm": 0.023, "abbe_number": 28, "onset_of_direct_absorption_at_1_per_μm_eV": 4.93, "onset_above_band_gap_eV": 1.35, "onset_of_direct_absorption_at_10_per_μm_eV": 5.32, "direct_absorption_at_589_nm_per_μm": 0, "efficiency_of_an_ideal_solar_cell_0.5_μm_thick_by_direct_absorption_percent": 0.1}, "structure": {"cell": {"a": 17.456, "b": 9.643, "c": 13.219, "beta": 110.49}, "sites": [["Si", "8f", 0.1177, 0.199, 0.4875], ["Si", "8f", 0.1459, 0.4046, 0.411], ["Si", "8f", 0.2173, 0.0285, 0.5023], ["Cl", "8f", 0.008, 0.1158, 0.3943], ["Cl", "8f", 0.0718, 0.439, 0.9271], ["Cl", "8f", 0.1173, 0.2509, 0.6376], ["Cl", "8f", 0.1294, 0.3745, 0.2514], ["Cl", "8f", 0.1957, 0.1415, 0.081], ["Cl", "8f", 0.2029, 0.0162, 0.845]], "relaxed_in": "r²SCAN+rVV10", "starting_structure": "a measured one from the Crystallography Open Database"}, "ground_state": {"method": "r²SCAN+rVV10", "program": "dft", "energy_above_hull_meV_per_atom": 92, "magnetic_order": "none"}, "notes_on_the_results": {"notes": ["Every transition is moved up by 0.72 eV, which makes the least direct gap 3.59 eV, as in HSE06. That is also its band gap, to within 0.02 eV.", "The transition across r²SCAN+rVV10's least direct gap, at Γ, is forbidden or nearly so: its Kane energy 2|p|²/m is under 0.01 eV. The first transition at that point whose mean Kane energy is 1 eV or more lies 1.82 eV higher.", "Direct absorption that is under 1 per μm, but can still matter in a thick piece, begins at the least direct gap of 3.59 eV.", "The polarisations' onsets lie close together: their spread, from where one reaches 1 per μm to where all do, is 0.08 eV.", "Up to 11 eV, the mean ε₂, smoothed by 0.1 eV, has peaks of 5.9 at 6.1 eV, 4.6 at 7.4 eV and 4.4 at 9.9 eV.", "The remaining notes are on the crystal's structure and ground state.", "Another structure of this formula, one from the Materials Project in space group Pnma, whose strongest bonds, judged by their lengths, form chains, lies 17 meV per atom below the crystal."]}, "run_times": {"this_property": ["HSE06 single point with band energies (36 atoms, 9 k-points, bands at 7 k-points): 49 s on 32 vCPUs (Intel Xeon).", "r²SCAN+rVV10 single point with independent-particle optics (36 atoms, 18 k-points, 291 bands, k·p interpolation between the k-points): 69 s on 16 vCPUs (Intel Xeon).", "r²SCAN+rVV10 single point with independent-particle optics (36 atoms, 18 k-points, 1 k-point for the optics, 77 empty bands): 65 s on 16 vCPUs (Intel Xeon).", "Together these used 62 vCPU-minutes."]}}